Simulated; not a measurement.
{"formula": "Y2Ru3Si", "space_group": "P6_3/mmc", "property": "optical response and colour of a metal", "method": {"name": "r²SCAN", "program": "dft", "known_error": "In our tests on 21 metals, its reflectance near 633 nm missed the measured one by 4 percentage points in the median, but by 19 to 28 in copper, TiN and AuAl₂, and in an earlier test by 38 in VN."}, "notes": ["The spectrum is that of independent particles, without local fields or spin–orbit coupling. The free electrons' damping isn't calculated, but taken as 0.1 eV. The transitions between bands are smeared by 0.1 eV, and their lifetimes, which would smooth peaks and dips, are left out.", "A reflectance is a flat surface's at normal incidence, and the colour is that of its mirror reflection in daylight. They and ε are means over polarisations. The film is free-standing and has that mean ε, and the sunlight is AM1.5G. The sphere is far smaller than the wavelength, and a value for a range is a mean over photon energy.", "These are the figures of the magnetic order that is given, and can change much with that order. The plasma energy and colour can be far off if the moments are false.", "The lowest plasmon is taken as the first energy at which ε₁ rises through zero with an ε₂ under 2, or under 5 if that zero is sharp. The strongest peak of energy loss can lie far higher. Over 8 eV ε₁ often grazes zero, so the plasmon can be many eV wide, and another zero could have counted. Its energy hasn't been tested against measurement.", "The remaining notes are on the crystal's structure and ground state.", "r²SCAN can give a metal moments that are too large, or that the real one lacks, and can choose the wrong order."], "caution": "The crystal's structure or ground state is in some doubt; see the notes after the results.", "structure": {"cell": {"a": 5.423, "c": 8.208}, "sites": [["Y", "4f", "1/3", "2/3", 0.0652], ["Ru", "6h", 0.8307, 0.6614, 0.25], ["Si", "2a", 0, 0, 0]], "relaxed_in": "r²SCAN", "starting_structure": "a calculated one from the Alexandria database"}, "values": {"unscreened_plasma_energy_of_free_electrons_eV": 3.14, "polarisation_of_plasmon_and_onset": "none, as they are those of the mean ε", "lowest_plasmon_eV": 15.58, "interband_onset_eV": null, "reflectance_percent": {"450 nm": 57, "550 nm": 59, "633 nm": 58, "650 nm": 59}, "permittivity_at_633_nm": {"ε1": -0.89, "ε2": 26}, "interband_ε2": {"0.5 eV": 91, "0.75 eV": 63, "1 eV": 53, "1.25 eV": 42, "1.5 eV": 29, "2 eV": 26, "3 eV": 15, "5 eV": 7.7}, "plasmonic_quality_−ε1/ε2_at_633_nm": 0.03, "colour_CIELAB": {"L*": 81, "a*": -1, "b*": 2, "C*": 2}, "sunlight_absorbed_by_an_opaque_piece_percent": 37, "daylight_through_a_10_nm_film_percent": 18, "width_of_hyperbolic_range_eV": 0.0, "absorption_of_a_small_sphere_in_water_um2_per_um3": {"400 to 700 nm": 14, "700 to 1350 nm": 4.1}, "mean_interband_ε2_from_800_to_2500_nm": 53}, "ground_state": {"method": "r²SCAN", "program": "dft", "energy_above_hull_meV_per_atom": 81, "magnetic_order": "ferromagnetic", "kind_of_order_is_decided_in_this_method": false}, "notes_on_the_results": {"notes": ["The free electrons' plasma energy is 3.14 eV (3.1 across c and 3.2 along c). With the transitions between bands, the lowest plasmon lies at 15.58 eV, where the mean ε₁ rises through zero and ε₂, with the free electrons' part, is 1.2.", "The mean ε₂ of the transitions between bands is already over 1 at 0.3 eV, the lowest energy that is looked at, so no onset is given. A clear window, in which it stays under 1 just above the plasmon, is looked for only where the plasmon lies under 5 eV.", "At 633 nm, by axis, ε is −3.0 + 21i across c and 3.2 + 34i along c. Depending on the polarisation, it reflects 57% across c and 60% along c, a contrast of 3 points.", "The absorption of a small sphere of it in water has no strong, clear peak between 0.5 and 5 eV, but rises to 63 μm² per μm³ by 5 eV. The sphere's plasmon needs ε₁ near −3.5 and a small ε₂.", "From 1.54 eV to 2.01 eV, ε₁ is negative for one polarisation and positive for another, and that is the widest of several such stretches. But to count as hyperbolic it has to be larger in size than ε₂ in both, and no such range is 0.05 eV wide. Within that stretch it comes nearest at 1.88 eV, where ε is −3.8 + 22i across c and 4.5 + 31i along c.", "The remaining notes are on the crystal's structure and ground state.", "The magnetic order is undecided, since the lowest states are too close to rank with confidence.", "The ground state leaves out spin–orbit coupling, which is strong on Ru, and can change or remove the moments, and with them the order and any gap."]}, "run_times": {"this_property": ["r²SCAN single point with independent-particle optics (12 atoms, 486 k-points, 189 bands, k·p interpolation between the k-points, spin-polarised): 98 s on 16 vCPUs (Intel Xeon)."]}}